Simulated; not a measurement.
{"formula": "HfPdPtIn", "space_group": "F-43m", "property": "Bader charges", "method": {"name": "r²SCAN, with Bader's analysis of the density", "program": "our DFT code", "known_error": "In our tests on over 100 crystals, our DFT code's and VASP's mean charges of an element differed by 0.01 e in the median, and by about 0.3 e at most, in perchlorates, where our DFT code's match a calculation with all the electrons."}, "notes": ["A Bader charge is not an oxidation state: in a salt it's usually smaller, and in an alloy it also counts how the atoms share the space.", "Our own script averages the atoms' charges, and gives any maximum of the density on a bond between two like atoms of a non-metal or metalloid to those atoms.", "Electrons between the atoms, as in an electride, count as an atom's unless the density has a maximum there.", "The values leave out spin–orbit coupling."], "structure": {"cell": {"a": 6.559}, "sites": [["Hf", "4a", 0, 0, 0], ["Pd", "4c", 0.25, 0.25, 0.25], ["Pt", "4d", 0.75, 0.75, 0.75], ["In", "4b", 0.5, 0.5, 0.5]], "relaxed_in": "r²SCAN", "starting_structure": "a calculated one from the Alexandria database"}, "values": {"mean_charges_e": {"Hf": 1.84, "Pd": -0.84, "Pt": -1.52, "In": 0.53}, "mean_basin_volumes_Å3": {"Hf": 13.0, "Pd": 18.8, "Pt": 22.7, "In": 16.1}}, "ground_state": {"method": "r²SCAN", "program": "our DFT code", "energy_above_hull_meV_per_atom": 52, "magnetic_order": "none"}, "run_times": {"this_property": ["Our DFT code, r²SCAN single point with Bader charges (4 atoms, 14×14×14 k-mesh): 9 s on 4 vCPUs (AMD EPYC)."]}}